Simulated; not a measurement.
{"formula": "SrZnGa2", "space_group": "Pnma", "property": "orbital make-up of the electronic states", "method": {"name": "r²SCAN, with Löwdin's projections of the states", "program": "our DFT code", "known_error": "In our tests on 61 crystals, our DFT code and VASP agreed within 0.05 eV on a centre and 1 point on a share nine times in ten, but another choice of orbitals often changes a share by 10 to 60% of itself, and typically moves a centre by 0.1 eV, or by 0.3 for an early metal's d and 0.7 for a metal's p."}, "notes": ["Our DFT code projects the states on free atoms' orbitals, made orthogonal by Löwdin's method, and our own script averages over energy, so counts and shares are approximate.", "A shell's centre is the mean energy of the middle 80% of its filled states, over all its element's atoms, and its marks are the means around their 10% and 90% points. Its count includes its share of the bonds, so a formally empty shell has one too.", "In our tests against measurement (in arXiv:1505.05245 and arXiv:2007.11150), r²SCAN put the d states of Zn and Cd 1.6 to 3.2 eV too high.", "Energies are from the Fermi level, and states are counted down to −17 eV. A shell may have gaps between its marks, so its centre is a mean and needn't be a level. Weight in a distant band can pull a mark far out, and the centre too.", "Densities of states are of both spins, and are converged to about 5%, except beside narrow peaks and in dips. Those at the Fermi level are averaged over about 0.1 eV, so beside a steep edge they take in its tail.", "The rest of the states lies in shells that aren't named, such as most elements' outer s, or in no orbital, as between the atoms. Most metals' empty p shells aren't projected on, so their neighbours' counts and shares take in part of that weight.", "The empty d shell of Sr is projected on for the shares, and not for the counts.", "The d shell of Sr is wide enough to take in part of the neighbours' states, so its weight at the Fermi level can be too high."], "structure": {"cell": {"a": 14.776, "b": 4.298, "c": 11.248}, "sites": [["Sr", "4c", 0.0516, 0.25, 0.2434], ["Sr", "4c", 0.2965, 0.25, 0.0185], ["Zn", "4c", 0.05, 0.25, 0.9493], ["Zn", "4c", 0.3012, 0.25, 0.316], ["Ga", "4c", 0.0211, 0.25, 0.5448], ["Ga", "4c", 0.1129, 0.25, 0.736], ["Ga", "4c", 0.2828, 0.25, 0.728], ["Ga", "4c", 0.3726, 0.25, 0.5296]], "relaxed_in": "r²SCAN", "starting_structure": "a calculated one from the Alexandria database"}, "values": {"filled_shells": {"Zn 3d": {"electrons_per_atom": 10.0, "centre_eV": -7.29, "lower_mark_eV": -7.6, "upper_mark_eV": -7.0}, "Ga 4s": {"electrons_per_atom": 1.3, "centre_eV": -6.28, "lower_mark_eV": -8.8, "upper_mark_eV": -2.2}, "Ga 4p": {"electrons_per_atom": 2.8, "centre_eV": -2.29, "lower_mark_eV": -6.5, "upper_mark_eV": -0.4}}, "states_at_the_fermi_level_per_eV_per_atom": 0.37, "mean_states_per_eV_per_atom_in_ranges_from_the_fermi_level": {"−1.5 to 0 eV": 0.53, "−0.3 to 0 eV": 0.48, "0 to 0.3 eV": 0.3, "0 to 1.5 eV": 0.29}, "shares_at_the_fermi_level_percent": {"Ga 4p": 60, "Sr 4d": 26, "Ga 4s": 4, "Zn 3d": 1, "the rest": 9}, "states_at_the_fermi_level_per_eV_per_atom_of_its_element": {"Sr 4d": 0.39, "Zn 3d": 0.012, "Ga 4s": 0.029, "Ga 4p": 0.45}}, "ground_state": {"method": "r²SCAN", "program": "our DFT code", "energy_above_hull_meV_per_atom": 45, "magnetic_order": "none"}, "notes_on_the_results": {"notes": ["Within 1.5 eV of the Fermi level the density of states, per eV and atom and averaged over about 0.1 eV, is highest (0.61) at −1.00 eV. It stays above half of that from −2.23 to +0.13 eV, which reaches beyond those 1.5 eV. Within 1.5 eV of the Fermi level it is lowest (0.20) at the upper end of that range."]}, "run_times": {"this_property": ["Our DFT code, r²SCAN single point with density of states, 2 runs (32 atoms, 96 k-points, 450-point k-mesh for the density of states): 10 to 11 min each on 16 vCPUs (Intel Xeon).", "Of these, the runs added for the analysis of the shells (methods run: r²SCAN) used 2.9 vCPU-hours.", "Of these, the runs added for the analysis of the Fermi level (methods run: r²SCAN) used 2.7 vCPU-hours.", "A calculation may also rest on runs that weren't added for it."]}}